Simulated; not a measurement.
{"formula": "TaNi3", "space_group": "I4/mmm", "property": "electron–phonon coupling and superconductivity", "method": {"name": "Harmonic phonons and their coupling to the electrons by linear response in PBEsol, with spin–orbit coupling, and then the isotropic Eliashberg equations, with an assumed μ* of 0.13, the conventional value (arXiv:cond-mat/9604124), which we take at the phonons' root mean square energy", "program": "dft", "known_error": "In our tests on 11 heavy superconductors it gave 0.4 to 3.4 times the measured transition temperatures, and typically 0.8 times."}, "notes": ["The mesh of phonons stands for a supercell 13 Å wide. The electrons' smearing of 0.4 eV, with which the phonons were calculated, can hide a weak charge-density wave. For the sums over the Fermi surface, the phonons and their coupling were interpolated onto a much denser mesh.", "A transition temperature of zero means that none was found down to 0.1 K.", "It's in PBEsol since we don't run r²SCAN's linear response with spin–orbit coupling."], "caution": "Some of these results are doubtful; see the notes after them.", "structure": {"cell": {"a": 3.599, "c": 7.416}, "sites": [["Ta", "2a", 0, 0, 0], ["Ni", "2b", 0, 0, 0.5], ["Ni", "4d", 0, 0.5, 0.25]], "relaxed_in": "r²SCAN", "starting_structure": "a measured one from the Crystallography Open Database"}, "values": {"electron_phonon_coupling_lambda": 0.16, "lambda_by_the_element_that_moves": {"Ta": 0.05, "Ni": 0.1}, "three_lowest_branches_share_of_lambda_percent": 37, "most_strongly_coupled_share_of_the_zone_that_gives_half_of_lambda_percent": 42, "superconducting_temperature_K": 0.0, "superconducting_temperature_at_other_mu_star_K": {"0.10": 0, "0.16": 0}, "superconducting_temperature_anisotropic_K": 0.0, "sommerfeld_coefficient_with_phonon_enhancement_mJ_per_K2_per_mol_of_formula_units": 4.2, "states_of_both_spins_at_fermi_level_per_eV_per_atom": 0.38, "plasma_energy_eV": 4.3, "root_mean_square_fermi_speed_1e6_m_per_s": 0.46, "coupling_weighted_logarithmic_mean_phonon_energy_meV": 20, "coupling_weighted_root_mean_square_phonon_energy_meV": 22, "lambda_times_mean_square_phonon_energy_meV2": 79, "phonon_energy_below_which_half_of_lambda_lies_meV": 22, "highest_phonon_energy_meV": 34}, "ground_state": {"method": "r²SCAN", "program": "dft", "energy_above_hull_meV_per_atom": 0, "magnetic_order": "none"}, "notes_on_the_results": {"notes": ["The values aren't for the structure given, but for the one to which it relaxes again in PBEsol without spin–orbit coupling, where its volume is 0.9% smaller.", "With an eighth of the points on the mesh for the Fermi surface, λ comes out within 1%. The full mesh's density of states is within 3% of the converged one. The phonons' own mesh wasn't refined. At q = (0.5, 0, 0.5) in the reciprocal axes of the cell that is given, where a distortion would double the primitive cell, the phonons are merely interpolated, so an instability there could be missed."]}, "run_times": {"this_property": ["PBEsol single point (4 atoms, 200 k-points): 5 s on 4 vCPUs (Intel Xeon Platinum 8488C).", "PBEsol relaxation, 2 runs (4 atoms): 14 s (864 k-points, 7 steps) and 21 s (4,500 k-points, 4 steps) on 4 vCPUs (Intel Xeon).", "PBEsol+SOC DFPT electron–phonon coupling with its ground state, Boltzmann resistivity and Eliashberg equations (4 atoms, 864 k-points, 32-point q-mesh, 16,384-point fine k- and q-mesh): 3.4 h on 60 vCPUs (Intel Xeon).", "Together these used 206 vCPU-hours."]}}